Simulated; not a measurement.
{"formula": "Sc3NiPd2", "space_group": "P-3m1", "property": "optical response and colour of a metal", "method": {"name": "r²SCAN", "program": "dft", "known_error": "In our tests on 21 metals, its reflectance near 633 nm missed the measured one by 4 percentage points in the median, but by 19 to 28 in copper, TiN and AuAl₂, and in an earlier test by 38 in VN."}, "notes": ["The spectrum is that of independent particles, without local fields or spin–orbit coupling. The free electrons' damping isn't calculated, but taken as 0.1 eV. The transitions between bands are smeared by 0.1 eV, and their lifetimes, which would smooth peaks and dips, are left out.", "A reflectance is a flat surface's at normal incidence, and the colour is that of its mirror reflection in daylight. They and ε are means over polarisations. The film is free-standing and has that mean ε, and the sunlight is AM1.5G. The sphere is far smaller than the wavelength, and a value for a range is a mean over photon energy. The dip is the lowest clear local minimum from 390 to 750 nm, and its place is only rough.", "The lowest plasmon is taken as the first energy at which ε₁ rises through zero with an ε₂ under 2, or under 5 if that zero is sharp. The strongest peak of energy loss can lie far higher. Over 8 eV ε₁ often grazes zero, so the plasmon can be many eV wide, and another zero could have counted. Its energy hasn't been tested against measurement."], "caution": "The crystal's structure or ground state is in some doubt; see the notes after the results.", "values": {"unscreened_plasma_energy_of_free_electrons_eV": 6.36, "least_unscreened_plasma_energy_over_polarisations_eV": 6.28, "polarisation_of_plasmon_and_onset": "none, as they are those of the mean ε", "lowest_plasmon_eV": 11.29, "interband_onset_eV": null, "reflectance_percent": {"450 nm": 29, "550 nm": 41, "633 nm": 51, "650 nm": 53}, "permittivity_at_633_nm": {"ε1": -3.8, "ε2": 7.7}, "dip_in_reflectance": {"wavelength_nm": 440, "reflectance_percent": 28}, "interband_ε2": {"0.5 eV": 5.5, "0.75 eV": 10, "1 eV": 14, "1.25 eV": 9.0, "1.5 eV": 6.3, "2 eV": 7.1, "3 eV": 6.6, "5 eV": 12}, "plasmonic_quality_−ε1/ε2_at_633_nm": 0.49, "colour_CIELAB": {"L*": 70, "a*": 6, "b*": 17, "C*": 18}, "sunlight_absorbed_by_an_opaque_piece_percent": 39, "daylight_through_a_10_nm_film_percent": 52, "width_of_hyperbolic_range_eV": 0.0, "absorption_of_a_small_sphere_in_water_um2_per_um3": {"400 to 700 nm": 27, "700 to 1350 nm": 8.0}, "mean_interband_ε2_from_800_to_2500_nm": 9.6}, "structure": {"cell": {"a": 4.597, "c": 11.258}, "sites": [["Sc", "2c", 0, 0, 0.2444], ["Sc", "2d", "1/3", "2/3", 0.0823], ["Sc", "2d", "1/3", "2/3", 0.5886], ["Ni", "2d", "1/3", "2/3", 0.8336], ["Pd", "1a", 0, 0, 0], ["Pd", "1b", 0, 0, 0.5], ["Pd", "2d", "1/3", "2/3", 0.3313]], "relaxed_in": "r²SCAN", "starting_structure": "a calculated one from the Alexandria database"}, "ground_state": {"method": "r²SCAN", "program": "dft", "energy_above_hull_meV_per_atom": 14, "magnetic_order": "none"}, "notes_on_the_results": {"notes": ["The free electrons' plasma energy is 6.36 eV (6.4 across c and 6.3 along c). The mean ε₁ first rises through zero at 2.41 eV, but with an ε₂ of 6.0 that is too damped to count as a plasmon. The lowest zero that is sharp, or has little loss, is the plasmon at 11.29 eV.", "Up to 8 eV, the mean ε₂ of the transitions between bands has local peaks of 14 at 1.0 eV and 13 at 4.8 eV. It is already over 1 at 0.3 eV, the lowest energy that is looked at, so no onset is given. A clear window, in which it stays under 1 just above the plasmon, is looked for only where the plasmon lies under 5 eV.", "Between 0.5 and 5 eV, a small sphere of it in water absorbs with its most prominent peak at 2.28 eV, where its cross-section for each volume is 35 μm² per μm³ and ε is −1.4 + 6.2i. By 5 eV that cross-section has risen further, to 42. The sphere's plasmon needs ε₁ near −3.5 and a small ε₂.", "From 4.83 eV to 4.89 eV, ε₁ is negative for one polarisation and positive for another. But to count as hyperbolic it has to be larger in size than ε₂ in both, and no such range is 0.05 eV wide. Within that stretch it comes nearest at 4.86 eV, where ε is −0.48 + 13i across c and 0.43 + 13i along c.", "The remaining notes are on the crystal's structure and ground state.", "Another structure of this formula, one from Alexandria in space group P4/mmm, lies 9 meV per atom below the crystal."]}, "run_times": {"this_property": ["r²SCAN single point with independent-particle optics (12 atoms, 400 k-points, 211 bands, k·p interpolation between the k-points): 6.0 min on 4 vCPUs (Intel Xeon)."]}}